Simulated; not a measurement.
{"formula": "Ba6Sb2PSe", "space_group": "P2_1/c", "property": "band gap", "method": {"name": "HSE06, without phonons or spin–orbit coupling", "program": "dft", "known_error": "In our tests HSE06 left no gap in two magnets that are measured to have one of about 1 eV or more."}, "notes": ["The calculation keeps the crystal's symmetry, so it could miss a gap that needs orbitals or charges to order, or atoms to pair."], "caution": "The crystal's structure or ground state is in some doubt; see the notes after the results.", "structure": {"cell": {"a": 7.95, "b": 9.089, "c": 14.112, "beta": 123.97}, "sites": [["Ba", "4e", 0.111, 0.0512, 0.246], ["Ba", "4e", 0.2369, 0.6951, 0.0652], ["Ba", "4e", 0.3863, 0.183, 0.0665], ["Sb", "4e", 0.2938, 0.0981, 0.7483], ["P", "2a", 0, 0, 0], ["Se", "2d", 0.5, 0, 0.5]], "relaxed_in": "r²SCAN+rVV10", "starting_structure": "a calculated one from the Alexandria database"}, "values": {"band_gap_eV": 0.0}, "ground_state": {"method": "r²SCAN+rVV10", "program": "dft", "energy_above_hull_meV_per_atom": 75, "band_gap_eV": 0.0, "band_gap_with_spin_orbit_eV": 0.0, "magnetic_order": "ferromagnetic", "kind_of_order_is_decided_in_this_method": false}, "notes_on_the_results": {"notes": ["It isn't counted as a half-metal in HSE06: the minority spin has a gap of 1.57 eV, but the Fermi level lies at or beyond its upper edge.", "The remaining notes are on the crystal's structure and ground state.", "DFT often gives a metal weak moments that the real one lacks, so this one's may not be real."]}, "run_times": {"this_property": ["HSE06 single point with band energies (20 atoms, 12 k-points, bands at 13 k-points, spin-polarised): 82 s on 32 vCPUs (AMD EPYC)."]}}